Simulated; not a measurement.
{"formula": "RaCoO2Br", "space_group": "Cmcm", "property": "relaxed structure and formation energy", "method": {"name": "r²SCAN+U (U = 2.3 eV on Co)", "program": "dft", "known_error": "On oxides and halides with a U in our tests, it missed measured formation enthalpies by 0.03 eV per atom and volumes by 1% on average."}, "notes": ["DFT took every step of the relaxation. No distortion of lower symmetry was looked for, except any that an order of spins or orbitals brings, so the crystal may be unstable against one.", "The values with spin–orbit coupling rest on a further run, with no atom moved and the spins started along c. All the others leave it out.", "The hull is built from a list of measured and predicted phases of these elements, in the same method. Most of those were relaxed by a learned potential and then loosely by DFT, which in a few left the potential's cell as it was.", "The energies of the metals with a U, and of O₂, F₂ and Cl₂, each have a shift that is fitted to measured formation enthalpies.", "The formation energy is relative to bcc Ra, Co's fitted energy, O₂'s fitted energy and solid Br₂.", "Our list of phases has no other structure of this formula, so none was compared.", "Nearly all the compounds of Ra from which the hull is built are copies of like elements' compounds, so a missing competing phase is likelier than usual.", "Radium has no stable isotope, so this crystal is radioactive.", "In our tests on oxides, the gap in r²SCAN with a U missed measured ones by 0.5 eV on average, and was about as often too wide as too narrow.", "r²SCAN+U can choose the wrong magnetic order, or give one to a crystal that really has none."], "caution": "Some of these results are doubtful; see the notes after them.", "structure": {"cell": {"a": 5.963, "b": 14.543, "c": 5.428}, "sites": [["Ra", "4c", 0, 0.1206, 0.25], ["Co", "4c", 0, 0.4933, 0.25], ["O", "8e", 0.2934, 0, 0], ["Br", "4c", 0, 0.7401, 0.25]], "relaxed_in": "r²SCAN+U (U = 2.3 eV on Co)", "before_relaxation": {"source": "a guess, made by putting other elements into another crystal's structure, with its cell estimated from like compounds, by learned potentials and a fit to DFT's volumes", "space_group": "Cmcm", "cell": {"a": 5.792, "b": 14.576, "c": 5.458}, "sites": [["Ra", "4c", 0, 0.1202, 0.25], ["Co", "4c", 0, 0.4946, 0.25], ["O", "8e", 0.2881, 0, 0], ["Br", "4c", 0, 0.7394, 0.25]]}}, "values": {"formation_energy_eV_per_atom": -1.963, "energy_above_hull_meV_per_atom": 13, "band_gap_eV": 2.19, "gap_is_direct": true, "least_direct_gap_eV": 2.19, "density_g_per_cm3": 5.6, "volume_Å3_per_atom": 23.54, "magnetic_order": "antiferromagnetic", "kind_of_order_is_decided_in_this_method": true, "net_moment_μB_per_formula_unit": 0.0, "formation_energy_with_spin_orbit_eV_per_atom": -1.962, "band_gap_with_spin_orbit_eV": 2.19, "dimensions_of_bonding": 3, "is_polar": false, "nearest_neighbours_Å": {"Co–O": 1.84, "Ra–O": 2.82, "Ra–Br": 3.39}, "neighbours": {"Ra": "4 O at 2.82 Å and 4 Br (2 at 3.39 and 2 at 3.45 Å) [distorted RaO₄Br₄ square antiprism]", "Co": "4 O at 1.84 Å [CoO₄ square, angles 84 to 95°]", "O": "2 Co at 1.84 Å (96° apart) and 2 Ra at 2.82 Å", "Br": "4 Ra (2 at 3.39 and 2 at 3.45 Å)"}, "shortest_distances_of_other_pairs_Å": {"Co–Co": 2.72, "Ra–Co": 3.51}, "lowest_mixture_of_other_formulas": [{"formula": "Co3O4", "space_group": "Fd-3m", "share_of_atoms": 0.35, "formation_energy_eV_per_atom": -1.309, "structure_is_from": "the Materials Project"}, {"formula": "Ra4OBr6", "space_group": "P6_3mc", "share_of_atoms": 0.275, "formation_energy_eV_per_atom": -2.597, "structure_is_by_analogy": true}, {"formula": "RaCoO3", "space_group": "P6_3/mmc", "share_of_atoms": 0.25, "formation_energy_eV_per_atom": -1.898, "structure_is_by_analogy": true}, {"formula": "Ra2OBr2", "space_group": "Ibam", "share_of_atoms": 0.125, "formation_energy_eV_per_atom": -2.637, "structure_is_by_analogy": true}], "energy_above_that_mixture_meV_per_atom": 13}, "notes_on_the_results": {"notes": ["Through its 4 O and 4 Br, Ra shares edges with 6 Ra and 2 Co, and corners with 4 Ra and 4 Co. Through its 4 O, Co shares edges with 2 Ra and 2 Co, and corners with 4 Ra.", "The relaxed crystal is itself among the listed phases, one built by analogy with a form of BaCoO₂Br.", "Occupations of the d shells' natural orbitals, out of 1 for each spin, with U = 2.3 eV on Co: Co, majority 1.00 × 3, 0.97, 0.55 and minority 1.00, 0.96, 0.37, 0.14 × 2.", "The electrons with a U may settle in several states, and this is the lowest that a search found in this cell.", "The band gap is direct, at the zone-boundary point k = (0.5, 0.5, 0.5). Here k is in the reciprocal axes of the conventional cell."]}, "run_times": {"relaxation_and_ground_state": ["r²SCAN+U single point, 21 runs: from 14 s (10 atoms, 48 k-points, light settings) to 3.1 min (10 atoms, 36 k-points, spin-polarised) on 4 vCPUs (Intel Xeon), summing to 22 min.", "r²SCAN+U single point, 6 runs (20 atoms, spin-polarised, light settings): from 13 s (30 k-points) to 41 s (64 k-points) on 16 vCPUs (Intel Xeon), summing to 2.6 min.", "r²SCAN+U search for the lowest filling of the orbitals, 3 runs (10 atoms, 15 k-points, spin-polarised, light settings): 22 s to 5.3 min each on 4 vCPUs (Intel Xeon), summing to 9.6 min.", "r²SCAN+U relaxation, 2 runs (10 atoms, 48 k-points, spin-polarised): 46 s (7 steps) and 74 s (5 steps) on 16 vCPUs (Intel Xeon).", "r²SCAN+U single point with band energies, 2 runs (10 atoms, 160 k-points, spin-polarised): 44 s (bands at 18 k-points) and 50 s (bands at 74 k-points) on 16 vCPUs (Intel Xeon).", "r²SCAN+U single point with band energies (10 atoms, 36 k-points, bands at 10 k-points, spin-polarised): 74 s on 4 vCPUs (Intel Xeon).", "r²SCAN+U+SOC single point with band energies (10 atoms, 36 k-points, bands at 10 k-points): 1.8 min on 16 vCPUs (Intel Xeon).", "Together these used 4.3 vCPU-hours."]}}